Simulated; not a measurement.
{"material": "amorphous Al₂₉Hf₂₈La₂₇Y₁₆ oxide", "family": "amorphous high-κ oxides", "design": {"base": "Hf", "second": "La", "second_percent": 27, "third": "Al", "third_percent": 29, "fourth": "Y", "fourth_percent": 16, "nitrogen": 0}, "nominal_atomic_percent": {"Al": 10.98, "Hf": 10.61, "La": 10.23, "O": 62.12, "Y": 6.06}, "method": "The learned potential PET-MAD-S 1.6 cooled 6 melts of about 102 atoms (starting temperature 4300 to 4500 K) at 95 to 99 K/ps, with its pressure corrected to DFT's, to 45% of their starting temperature, and then to 300 K in a few ps. r²SCAN+rVV10 then relaxed each glass's atoms and volume at 0 K. Springs kept the hot anions from pairing. So fast a quench leaves more disorder than a real glass has, and the composition may really crystallise or unmix. VASP then calculated the cells in r²SCAN+rVV10 at one k-point, without spin. A cell counts as relaxed if no force is over 0.15 eV/Å. A learned potential proposes how the ions follow a strain or a field, and directions in which it slides are pinned. That can leave one cell's modulus a fifth too high. The moduli are Voigt's averages, an upper bound. Neighbours are counted within 1.32 times the cation's usual distance to its three nearest anions, and their means are over the cations. The mean bond length averages each kind of bond's median. The formation energy is from the elements' crystals and molecules, whose runs had their own cutoff and k-meshes, with no correction. The electrons' responses are plain r²SCAN's. The spectrum is of independent electrons on a finer mesh, with the empty bands raised by HSE06's shift. Tauc's line is fitted where α is 30,000 to 200,000 per cm, and no gap is given where it ends well below the cells' lowest transitions. The index is at 633 nm, from ε∞ in a finite field, with that spectrum's dispersion.", "check_against_measurements": {"summary": "Against measurements on dense films and bulk glasses of oxides and oxynitrides, this method's mean error, and its root-mean-square error in a change, were: density 1% low and 5% (45 cases); Young's modulus 18% low and 21% (29 cases); index 1% high and 3% (34 cases); dielectric constant κ 3% low and 37% (76 cases); Tauc gap 13% low and 23% (31 cases, and 1 with no value). Over amorphous materials of all sorts, they were 1% high and 2% for 50 bond lengths, and 1% high and 13% for 53 coordination numbers. No formation energy or thermal conductivity was compared.", "properties": {"density": {"bar": "met", "least_change_taken_as_resolved": "12%"}, "Young's modulus": {"bar": "missed, with an error in a change of 21% (23% among films), against a bar of 11% and 64% for predicting no change", "least_change_taken_as_resolved": "26%"}, "refractive index": {"bar": "missed, with an error in a change of 4.1% among films, against a bar of 3.5% and 19% for predicting no change", "least_change_taken_as_resolved": "7%"}, "dielectric constant κ": {"bar": "missed, with an error in a change of 37% (45% among films), against a bar of 15% and 90% for predicting no change", "least_change_taken_as_resolved": "57%"}, "Tauc gap": {"bar": "missed, with an error in a change of 23%, against a bar of 9% and 39% for predicting no change", "least_change_taken_as_resolved": "26%"}, "mean bond length": {"bar": "missed, with an error in a change of 2.7% among films, against a bar of 2% and 22% for predicting no change", "least_change_taken_as_resolved": "4%"}, "mean coordination number": {"bar": "missed, with an error in a change of 13% (15% among films), against a bar of 10% and 69% for predicting no change", "least_change_taken_as_resolved": "17%"}}}, "density_g_per_cm3": {"mean": 6.317, "standard_error": 0.059, "cells": 6}, "youngs_modulus_gpa": {"mean": 113.332, "standard_error": 4.723, "cells": 6}, "refractive_index": {"mean": 1.957, "standard_error": 0.005, "cells": 4}, "static_dielectric_constant": {"mean": 17.472, "standard_error": 0.715, "cells": 4}, "tauc_gap_ev": {"mean": 5.691, "standard_error": 0.019, "cells": 4}, "mean_coordination": {"mean": 5.978, "standard_error": 0.067, "cells": 6}, "mean_bond_length_angstrom": {"mean": 2.196, "standard_error": 0.009, "cells": 6}, "formation_energy_ev_per_atom": {"mean": -3.636, "standard_error": 0.005, "cells": 6}, "reuss_lower_bound_on_youngs_modulus_gpa": 100.398, "neighbours": {"Al": {"O": {"number": 4.343, "median_distance_angstrom": 1.78}}, "Hf": {"O": {"number": 6.108, "median_distance_angstrom": 2.086}}, "La": {"O": {"number": 7.29, "median_distance_angstrom": 2.506}}, "O": {"Al": {"number": 0.768, "median_distance_angstrom": 1.78}, "Hf": {"number": 1.047, "median_distance_angstrom": 2.086}, "La": {"number": 1.193, "median_distance_angstrom": 2.506}, "Y": {"number": 0.636, "median_distance_angstrom": 2.295}}, "Y": {"O": {"number": 6.514, "median_distance_angstrom": 2.295}}}, "spectrum": {"note": "Near and below the gap it includes the defect states that so fast a quench leaves.", "photon_energy_ev": [4.7, 5.2, 5.7, 6.2, 6.7, 7.2, 7.7, 8.2, 8.7], "epsilon_2": [0.0, 0.002, 0.05, 0.354, 1.287, 2.613, 3.588, 4.045, 4.382]}, "notes_on_the_results": {"remarks": ["HSE06's highest filled and lowest empty levels at Γ, which may be a defect's, lie 5.06, 5.38, 5.42, 5.40 eV apart in the cells. It puts the six levels on each side of the gap 1.15 eV further apart, on average, than r²SCAN does.", "Tauc's line is fitted to the cells' mean r²SCAN spectrum of independent electrons, raised by that much, where α is 30,000 to 200,000 cm⁻¹. α first reaches 10,000 cm⁻¹ at 5.80 eV and 100,000 cm⁻¹ at 6.50 eV.", "The cells' own indices are 1.949, 1.967, 1.965, 1.948, and those cells' mean density is 6.282 g/cm³."]}, "run_times": ["melt and quench on the learned potential PET-MAD-S 1.6 (with VASP's single points, to correct its pressure), 6 runs (98 to 103 atoms): 7,293 to 8,523 s each on 4 vCPUs (AMD EPYC).", "r²SCAN+rVV10 relaxation in VASP, 6 runs (98 to 103 atoms): 400 to 945 s each on 16 vCPUs (AMD EPYC, Intel Xeon).", "r²SCAN response to a field in VASP, 4 runs (100 to 103 atoms): 1,163 to 4,475 s each on 16 vCPUs (AMD EPYC, Intel Xeon).", "r²SCAN+rVV10 force constants in VASP, 4 runs (100 to 103 atoms): 580 to 1,592 s each on 16 vCPUs (AMD EPYC).", "r²SCAN+rVV10 elastic constants in VASP, 6 runs (98 to 103 atoms): 1,276 to 3,318 s each on 16 vCPUs (AMD EPYC, Intel Xeon).", "HSE06 levels in VASP, 4 runs (100 to 103 atoms): 330 to 395 s each on 16 vCPUs (AMD EPYC, Intel Xeon).", "r²SCAN optical spectrum in VASP, 4 runs (100 to 103 atoms): 785 to 1,148 s each on 16 vCPUs (AMD EPYC, Intel Xeon)."]}